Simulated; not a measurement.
{"subject": "Segregation of B as an interstitial to the Σ3 (112)[1-10] symmetric tilt boundary of CoSi2 (fluorite)", "series": ["Guests as interstitials at the Σ3 (112)[1-10] symmetric tilt boundary of CoSi2 (fluorite), in which the guest changes", "B as an interstitial at the grain boundaries of CoSi2 (fluorite), in which the boundary changes"], "method": "Plane-wave PAW r²SCAN, at a cutoff of 510 eV, with no spin–orbit coupling, zero-point energy or entropy. The periodic cell has 198 sites and one guest for every 1.04 nm² of the boundary, 9.2 Å from its images. Its size is fixed, and its second boundary, whose atoms are held, is 12.1 Å away. The learned potential PET-MAD proposed forms at the boundary from 66 starts. r²SCAN relaxed 9 of those forms, mostly the likeliest to be lowest. The perfect crystal, in a cell of 96 sites, was searched likewise. The potential also started the guest on the host's sites, with that atom pushed into a hole or onto the face, and in further holes. Forms that DFT found lower from those are included. Throughout, the perfect crystal included, the guest is an added atom. It may prefer another sort of site, which isn't compared here. A guest beside a vacancy wasn't tried, and a large one may lie lower there. Relaxations ran to 0.015 eV/Å, looser than the program's default, on 4 k-points with a Gaussian smearing of 0.25 eV. Each energy is a single point on 24 k-points, at a smearing of 0.15 eV, with a search for lower electronic states, extrapolated to no smearing. In those the program solves a few k-points and interpolates to the rest, which isn't its default, and the search's trials take a coarser mesh. The other cells' meshes are about as dense. The other methods are such single points on r²SCAN's lowest structures, scaled to their own volume of CoSi2: PBEsol (390 eV, lengths × 0.9993) and RPBE (390 eV, lengths × 1.0144). Neighbours are an element's atoms up to 1.25 times as far as its nearest. A segregation energy is a form's energy less that of the guest's lowest form in the perfect crystal, so a negative one means that the boundary binds it. Whether the guest would dissolve or precipitate isn't tested.", "known_errors": "In our tests on 6 cases in conducting compounds, twice the area moved the lowest segregation energy by 0.03 eV on average (3% of the mean size, and at most 0.05 eV), and the change in the work of separation by 0.02 eV on average (2% of the mean size, and at most 0.03 eV). Harder searches on other potentials found a form over 0.05 eV lower, in the bulk or at the boundary, in 1 of 20 random cases, and on the faces in 1 of 20. The wider cells were of NiAl, RuAl and TiN, the searches were in those, ZrN and TaN, and neither had a silicide or an antisite. An added guest in a conducting compound has many forms. ", "lab_check": "Too few measurements could be compared to pass or fail our segregation energies in conducting compounds. Against the only one, a loosely measured free energy in NiAl, r²SCAN bound the guest too strongly, by 438% of the measured size.", "clean_boundary": {"method": "r²SCAN", "crystal": "fluorite", "sigma": 3, "disorientation_deg": 60.0, "energy_J_m2": 0.712, "excess_volume_A": 0.14, "work_of_separation_J_m2": 3.52, "roomiest_hole_radius_A": 2.33, "roomiest_hole_radius_in_the_bulk_A": 2.3, "repeat_in_coincidence_cells": 1, "found_by": "A search of 869 trials on interatomic potentials, ranked by the learned PET-MAD, varied the grains' slide, the boundary's number of atoms and its repeat, at the crystal's composition. r²SCAN relaxed the lowest candidates, and this is the lowest of those that ended soundly, or the simplest that ties with it."}, "doubts": ["Some of these results are doubtful; see the notes after them."], "in_the_perfect_crystal": [{"form": "on a site of Co, whose atom it has pushed into a hole", "r²SCAN": {"site_without_the_guest": {"neighbours": "8 Si at a mean 2.30 Å", "Voronoi_volume_A3": 10.6}, "guest_to_the_pushed_atom_A": 4.66, "guest_to_neighbours_A": {"Si": [2.19, 2.24, 2.27, 2.28, 2.28, 2.32, 2.32, 2.32]}, "guest_Voronoi_volume_A3": 10.2, "largest_move_of_the_host_but_for_the_pushed_atom_A": 0.17, "guest_Bader_charge_e": -1.62}}, {"form": "interstitial", "r²SCAN": {"nearest_site_of_the_clean_cell_A": 1.35, "guest_to_neighbours_A": {"Si": [1.87, 2.27, 2.27, 2.27], "Co": [2.05, 2.05, 2.05]}, "guest_Voronoi_volume_A3": 9.2, "largest_move_of_the_host_A": 0.52, "guest_Bader_charge_e": -0.97, "above_the_lowest_eV": 1.61}}], "at_the_boundary": [{"form": "on a site of Co, whose atom it has pushed into a hole, 1.1 Å from the plane", "such_places_per_nm2": 2.89, "r²SCAN": {"site_without_the_guest": {"neighbours": "7 Si at a mean 2.29 Å and 1 Co at a mean 2.41 Å", "Voronoi_volume_A3": 10.6}, "guest_to_the_pushed_atom_A": 4.65, "guest_to_neighbours_A": {"Co": [2.12], "Si": [2.16, 2.16, 2.27, 2.27, 2.28, 2.28, 2.35]}, "guest_Voronoi_volume_A3": 9.7, "largest_move_of_the_host_but_for_the_pushed_atom_A": 0.22, "guest_Bader_charge_e": -1.41, "segregation_energy_eV": -0.21}}, {"form": "interstitial, 0.7 Å from the plane", "such_places_per_nm2": 2.89, "r²SCAN": {"nearest_site_of_the_clean_cell_A": 1.42, "guest_to_neighbours_A": {"Si": [2.04, 2.12, 2.12, 2.2, 2.24, 2.48], "Co": [2.17, 2.18]}, "guest_Voronoi_volume_A3": 9.1, "largest_move_of_the_host_A": 1.05, "guest_Bader_charge_e": -1.57, "segregation_energy_eV": 0.11}}, {"form": "interstitial, on the plane", "such_places_per_nm2": 2.89, "r²SCAN": {"nearest_site_of_the_clean_cell_A": 1.82, "guest_to_neighbours_A": {"Co": [1.96, 1.96], "Si": [2.09, 2.15, 2.15, 2.23]}, "guest_Voronoi_volume_A3": 10.4, "largest_move_of_the_host_A": 0.34, "guest_Bader_charge_e": -1.15, "segregation_energy_eV": 0.34}}, {"form": "interstitial, on the plane", "such_places_per_nm2": 5.78, "r²SCAN": {"nearest_site_of_the_clean_cell_A": 0.97, "guest_to_neighbours_A": {"Co": [1.96, 2.08], "Si": [1.99, 1.99, 2.05]}, "guest_Voronoi_volume_A3": 12.1, "largest_move_of_the_host_A": 1.04, "guest_Bader_charge_e": -1.59, "segregation_energy_eV": 0.65}}, {"form": "interstitial, 1.2 Å from the plane", "such_places_per_nm2": 2.89, "r²SCAN": {"nearest_site_of_the_clean_cell_A": 1.46, "guest_to_neighbours_A": {"Si": [1.94, 2.18, 2.33, 2.33], "Co": [1.98, 1.98, 2.04]}, "guest_Voronoi_volume_A3": 9.3, "largest_move_of_the_host_A": 0.49, "guest_Bader_charge_e": -0.86, "segregation_energy_eV": 0.71}}, {"form": "interstitial, 1.7 Å from the plane", "such_places_per_nm2": 5.78, "r²SCAN": {"nearest_site_of_the_clean_cell_A": 0.95, "guest_to_neighbours_A": {"Co": [1.91, 1.95, 2.01], "Si": [2.05, 2.07, 2.36]}, "guest_Voronoi_volume_A3": 10.2, "largest_move_of_the_host_A": 1.28, "guest_Bader_charge_e": -0.86, "segregation_energy_eV": 0.9}}], "lowest_form": {"segregation_energy_eV": {"r²SCAN": -0.21, "PBEsol": -0.29, "RPBE": -0.21}, "agreement": "The methods agree on the sign. In r²SCAN, PBEsol and RPBE the boundary binds the guest. They span 0.08 eV, or 28% of the largest."}, "cohesion": {"method": "The cell is parted at the weakest cut that was found for the clean boundary (others may be as weak) by 13 Å of vacuum, with a dipole correction, and relaxed. The change in the work of separation is the guest's energy on the faces less that in its lowest form at the boundary (Rice and Wang's measure), so a positive one strengthens it and a negative one embrittles it. This is ideal brittle parting, with no plasticity, and it matters only as far as the guest gathers there. r²SCAN relaxed 11 of the potential's forms on the faces.", "lab_check": "Too few measurements could be compared to pass or fail our changes to cohesion in conducting compounds. r²SCAN had the right sign for 0 of 2 guests that mechanical tests find to strengthen NiAl's boundaries, or for 2 of 2 with the guest left where the cut finds it. No other compound was checked.", "doubts": ["Some of these results are doubtful; see the notes after them."], "with_the_guest_in_its_lowest_form_on_or_just_under_either_face": {"form": "added, 2.7 Å beneath the outermost plane of a face that ends in Co and Si, near a site of Si, whose atom it has pushed out", "r²SCAN": {"site_without_the_guest": {"neighbours": "4 Co at a mean 2.26 Å and 5 Si at a mean 2.64 Å", "Voronoi_volume_A3": 13.6}, "guest_to_the_pushed_atom_A": 3.05, "guest_off_that_site_A": 0.69, "guest_to_neighbours_A": {"Co": [1.88, 2.0, 2.04, 2.06], "Si": [2.28, 2.33, 2.35]}, "guest_Voronoi_volume_A3": 9.7, "largest_move_of_the_host_but_for_the_pushed_atom_A": 1.02, "guest_Bader_charge_e": -0.28, "change_in_work_function_eV": 0.12, "segregation_energy_eV": -1.31}, "change_in_work_of_separation_eV_per_guest": {"r²SCAN": -1.1, "PBEsol": -1.06, "RPBE": -1.02}, "at_this_coverage": {"r²SCAN": {"J_m2": -0.17, "percent_of_the_clean_work": -4.8}}, "agreement": "The methods agree on the sign. In r²SCAN, PBEsol and RPBE it lowers the work of separation of the boundary. They span 0.08 eV, or 7% of the largest."}, "with_the_guest_left_where_that_cut_finds_it": {"form": "added, 0.2 Å beneath the outermost plane of a face", "r²SCAN": {"guest_to_neighbours_A": {"Si": [2.0, 2.03, 2.04, 2.04]}, "largest_move_of_the_host_A": 0.13, "guest_Bader_charge_e": -2.13, "change_in_work_function_eV": 0.1, "segregation_energy_eV": 0.17}, "change_in_work_of_separation_eV_per_guest": {"r²SCAN": 0.38, "PBEsol": 0.63, "RPBE": 0.28}, "at_this_coverage": {"r²SCAN": {"J_m2": 0.06, "percent_of_the_clean_work": 1.7}}, "agreement": "The methods agree on the sign. In r²SCAN, PBEsol and RPBE it raises the work of this parting, which isn't the easiest. They span 0.35 eV, or 56% of the largest."}, "notes_on_the_results": {"doubts": ["Relaxed again without the guest, the host of the form that the cut leaves ends in another form, 0.89 eV below the clean parted cell in r²SCAN. The guest's energies there count from that host. If it takes that form only once the guest has gone, they're too high by as much.", "In r²SCAN, on the faces, the cell without the guest is magnetic, which may be an artefact.", "So its faces are metastable, and the value of a guest that disturbs them is unsure by up to about 0.9 eV."]}}, "structure": {"about": "The lowest form at the boundary, relaxed in r²SCAN, in Å, from the guest outwards. The boundary is normal to z.", "cell": [[11.276, 0.0, 0.0], [0.0, 9.207, 0.0], [0.0, 0.0, 24.144]], "atoms": "B 0.00 0.00 0.00; Co 0.00 0.43 -2.08; Si 0.00 2.16 -0.11; Si 0.00 -0.80 2.01; Si 1.86 0.69 1.11; Si -1.86 0.69 1.11; Si 1.87 -0.54 -1.19; Si -1.87 -0.54 -1.19; Si 0.00 -2.35 0.08; Si 0.00 -1.95 -2.39; Co 1.86 -2.84 -1.16; Co -1.86 -2.85 -1.16; Co -1.85 2.98 0.90; Co 1.85 2.98 0.90; Si 0.00 2.72 -2.44; Co -1.79 -0.15 3.23; Co 1.80 -0.15 3.23; Co -3.70 -0.09 0.10; Co 3.70 -0.09 0.10; Co 0.00 -3.10 2.19; Si -1.87 1.16 -3.35; Si 1.87 1.16 -3.35; Si -1.87 2.21 3.16; Si 1.88 2.21 3.16; Si 0.00 3.76 2.10; Si 3.76 2.19 -0.12; Si -3.76 2.18 -0.12; Si 0.00 0.74 4.34; Co 3.77 0.42 -2.26; Co -3.78 0.42 -2.26; Si 0.00 -0.29 -4.42; Si 1.88 -3.89 1.00; Si -1.87 -3.89 1.00; Si -3.76 -0.89 2.19; Si 3.76 -0.89 2.19; Si -3.77 -2.41 0.09; Si 3.77 -2.41 0.09; Si -1.98 -2.47 3.22; Si 1.98 -2.47 3.22; Si -1.87 4.00 -1.16; Si 1.87 4.00 -1.16; Co 0.00 -1.66 4.34; Si -3.76 -1.96 -2.38; Si 3.76 -1.96 -2.38; Co 0.00 2.96 4.25; Si -1.88 -3.40 -3.44; Si 1.88 -3.40 -3.44; Co 0.00 -2.59 -4.51; Co 1.87 3.51 -3.38; Co -1.87 3.51 -3.38; Si -3.75 2.71 -2.47; Si 3.75 2.71 -2.47; Co -3.78 -3.24 2.15; Co 3.78 -3.24 2.15; Si -3.76 3.69 2.09; Si 3.76 3.69 2.09; Si -3.74 0.63 4.32; Si 3.74 0.63 4.32; Si -5.64 -0.55 -1.16; Si -5.64 0.65 1.11; Co -1.86 0.47 -5.51; Co 1.87 0.47 -5.51; Si -3.76 -0.31 -4.47; Si 3.76 -0.31 -4.47; Si -1.96 -0.86 5.44; Si 1.97 -0.86 5.44; Si 0.00 -4.03 4.30; Si -1.87 -1.84 -5.61; Si 1.88 -1.84 -5.61; Si 0.00 4.30 -4.51; Co -3.74 2.93 4.26; Co 3.75 2.93 4.26; Co -5.64 2.96 0.91; Co -3.75 -2.61 -4.53; Co 3.76 -2.61 -4.53; Co -5.64 -2.89 -1.20; Co 0.01 -0.20 6.46; Si -1.87 2.77 -5.57; Si 1.88 2.77 -5.57; Co -5.64 -0.12 3.26; Co -1.83 -3.15 5.41; Co 1.84 -3.16 5.41; Si -5.64 1.17 -3.39; Si 0.00 1.25 -6.64; Si 0.01 2.15 6.44; Si -1.88 3.72 5.36; Si 1.88 3.72 5.36; Si -5.64 2.20 3.16; Si -5.64 -3.91 0.97; Si -5.64 -2.44 3.26; Si -5.64 3.93 -1.13; Si -3.75 -3.97 4.33; Si 3.76 -3.97 4.33; Si 0.00 -2.48 6.64; Si -3.75 4.30 -4.51; Si 3.75 4.30 -4.51; Si -5.64 -3.38 -3.48; Co 5.64 3.54 -3.36; Si 0.00 -3.35 -6.70; Co -3.77 -0.15 6.52; Co 3.78 -0.15 6.52; Co 0.00 3.55 -6.66; Si -3.74 1.24 -6.62; Si 3.75 1.24 -6.62; Si -3.76 2.15 6.44; Si 3.77 2.15 6.44; Si -1.87 0.62 7.58; Si 1.88 0.62 7.58; Si -5.63 -0.91 5.42; Si -3.76 -2.45 6.52; Si 3.76 -2.45 6.52; Co -5.64 0.47 -5.55; Si -1.87 -0.27 -7.71; Si 1.88 -0.27 -7.71; Si -5.64 -1.83 -5.61; Co -1.87 2.91 7.52; Co 1.88 2.91 7.52; Si -3.75 -3.35 -6.71; Si 3.76 -3.35 -6.71; Si -5.63 2.77 -5.57; Co -3.75 3.55 -6.65; Co 3.76 3.55 -6.65; Co -1.87 -2.57 -7.80; Co 1.88 -2.57 -7.80; Co -5.63 -3.21 5.43; Si -5.64 3.69 5.35; Si 0.01 -0.84 8.67; Si -1.87 -3.99 7.56; Si 1.89 -3.98 7.56; Co 0.00 0.49 -8.80; Si -1.88 4.33 -7.74; Si 1.89 4.33 -7.74; Si 0.01 -1.82 -8.90; Si 0.00 2.80 -8.82; Si 0.01 3.68 8.56; Co 0.01 -3.27 8.78; Si -5.63 0.63 7.59; Si -3.76 -0.84 8.68; Si 3.77 -0.84 8.68; Si -5.63 -0.28 -7.73; Co -3.75 0.49 -8.80; Co 3.76 0.49 -8.80; Si -3.75 -1.82 -8.90; Si 3.76 -1.82 -8.90; Co -5.63 2.93 7.53; Co -5.63 -2.58 -7.80; Co -1.87 -0.09 9.79; Co 1.89 -0.09 9.79; Si -3.75 2.80 -8.82; Si 3.76 2.80 -8.82; Co -3.75 -3.24 8.74; Si -3.75 3.69 8.56; Co 3.76 -3.24 8.74; Si 3.76 3.69 8.56; Si -1.87 -2.38 9.61; Si 1.89 -2.38 9.61; Si -1.87 1.27 -9.89; Si -1.87 2.28 9.70; Si 1.88 1.27 -9.89; Si 1.89 2.28 9.70; Si -5.63 -3.98 7.57; Si -5.63 4.32 -7.74; Si -1.87 -3.31 -9.97; Si 1.88 -3.31 -9.97; Co -1.87 3.61 -9.91; Co 1.88 3.61 -9.91; Si 0.01 0.89 10.83; Si 0.01 -0.26 -10.95; Co -5.63 -0.09 9.79; Co 0.01 3.27 10.85; Si -5.63 -2.38 9.61; Si -5.63 1.27 -9.88; Si -5.63 2.28 9.70; Co 0.01 -2.58 -11.16; Si -3.75 0.89 10.83; Si 3.77 0.89 10.83; Si 0.01 -3.54 10.98; Si -3.75 -0.26 -10.94; Si 3.76 -0.26 -10.94; Si 0.01 4.29 -11.06; Si -5.63 -3.31 -9.97; Co -3.75 3.27 10.85; Co 3.77 3.27 10.85; Co -5.63 3.61 -9.91; Co -3.75 -2.58 -11.16; Co 3.76 -2.58 -11.16; Si -3.75 -3.54 10.98; Si 3.77 -3.54 10.98; Co -1.87 0.52 -12.01; Co 1.89 0.52 -12.01; Si -1.87 -1.76 11.95; Si 1.89 -1.76 11.95; Si -3.75 4.29 -11.06; Si 3.76 4.29 -11.06; Si -1.87 2.83 -11.98; Si 1.89 2.83 -11.98; Co -5.63 0.52 -12.01; Si -5.63 -1.76 11.95; Si -5.63 2.83 -11.98"}, "notes_on_the_results": {"doubts": ["In a form that counts in the perfect crystal, the pushed Co atom lies 4.7 Å from the guest. So they're nearly two separate defects, which in our tests of CoSi2 gained nothing by parting further.", "In a form that counts at the boundary, the pushed Co atom lies 4.7 Å from the guest. So they're nearly two separate defects, which may gain more by parting further than was allowed."]}, "run_times": ["relaxations with the learned potential PET-MAD, which propose the guest's sites, 4 runs (96 to 198 atoms): 114 to 564 s each on 16 vCPUs (AMD EPYC, Intel Xeon).", "r²SCAN relaxation, 23 runs (96 to 199 atoms): 70 to 1,239 s each on 8 vCPUs (AMD EPYC, AMD EPYC 9755, Intel Xeon).", "r²SCAN single point, with a search for lower electronic states, in the DFT code, 3 runs (96 to 97 atoms): 429 to 477 s each on 8 vCPUs (AMD EPYC).", "PBEsol stresses of the perfect crystal, for its lattice, in the DFT code (3 atoms): 6 s on 16 vCPUs (AMD EPYC).", "PBEsol single point, with a search for lower electronic states, in the DFT code, 2 runs (96 to 97 atoms): 167 to 176 s each on 8 vCPUs (AMD EPYC).", "RPBE stresses of the perfect crystal, for its lattice, in the DFT code (3 atoms): 6 s on 16 vCPUs (AMD EPYC).", "RPBE single point, with a search for lower electronic states, in the DFT code, 2 runs (96 to 97 atoms): 163 to 180 s each on 8 vCPUs (AMD EPYC).", "r²SCAN single point, with a search for lower electronic states, in the DFT code, 6 runs (198 to 199 atoms): 947 to 1,756 s each on 16 vCPUs (AMD EPYC, Intel Xeon).", "r²SCAN single point, with a search for lower electronic states, in the DFT code, 4 runs (198 to 199 atoms): 58 to 203 s each on one H100.", "PBEsol single point, with a search for lower electronic states, in the DFT code, 4 runs (198 to 199 atoms): 24 to 41 s each on one H100.", "PBEsol single point, with a search for lower electronic states, in the DFT code, 2 runs (198 atoms): 26 to 36 s each on one H200.", "RPBE single point, with a search for lower electronic states, in the DFT code, 4 runs (198 to 199 atoms): 29 to 50 s each on one H100.", "RPBE single point, with a search for lower electronic states, in the DFT code, 2 runs (198 atoms): 25 to 41 s each on one H200.", "r²SCAN relaxation (198 atoms): 17 s on one H200.", "r²SCAN relaxation, 15 runs (198 to 199 atoms): 15 to 32 s each on one H100.", "r²SCAN single point, with a search for lower electronic states, in the DFT code (198 atoms): 78 s on one H200.", "r²SCAN relaxation, 5 runs (198 to 199 atoms): 252 to 526 s each on 16 vCPUs (AMD EPYC, Intel Xeon)."]}